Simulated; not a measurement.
{"formula": "C13H12O3", "space_group": "P2_1", "property": "relaxed structure and formation energy", "method": {"name": "r²SCAN+rVV10", "program": "dft", "known_error": "On molecular and organic crystals with hydrogen in our tests, none with a Hubbard U, it put 14 formation energies 0.1 eV per atom below their measured enthalpies, and made volumes 5% too small, on average. Its competing phases and elements may have used any of our builds. Put on one zero, their energies agreed within 0.13 meV per atom in nine of ten, but about one magnetic run in fifty ended in another state."}, "notes": ["The hull is built from a list of measured and predicted phases of these elements, in the same method. Most of those were relaxed by a learned potential and then loosely by DFT, which in a few left the potential's cell as it was.", "The formation energy leaves out zero-point energy, which matters with so much hydrogen.", "The cohesive energy is relative to free atoms, and not to free molecules.", "An organic compound can lie far above the hull and still keep, since its bonds change only over high barriers.", "The groups are judged by their atoms' distances, and leave out bonds to metals.", "A label such as C1 counts that element's sites, in the structure's order.", "The formation energy is relative to graphite, H₂ molecules and O₂ molecules.", "Our list of phases has no other structure of this formula, so none was compared.", "In a crystal of molecules, the gap in r²SCAN+rVV10 was typically 35 to 45% narrower than by G₀W₀ in our tests."], "structure": {"cell": {"a": 6.455, "b": 10.899, "c": 7.872, "beta": 110.5}, "sites": [["C", "2a", 0.0196, 0, 0.0625], ["C", "2a", 0.1641, 0.9975, 0.2323], ["C", "2a", 0.1791, 0.3895, 0.5025], ["C", "2a", 0.2015, 0.5538, 0.9914], ["C", "2a", 0.2474, 0.6536, 0.898], ["C", "2a", 0.2498, 0.5174, 0.5224], ["C", "2a", 0.3278, 0.2987, 0.5409], ["C", "2a", 0.3732, 0.5067, 0.1408], ["C", "2a", 0.3704, 0.1525, 0.905], ["C", "2a", 0.3918, 0.9478, 0.2822], ["C", "2a", 0.4145, 0.0546, 0.8091], ["C", "2a", 0.4287, 0.8248, 0.3799], ["C", "2a", 0.4593, 0.702, 0.9488], ["H", "2a", 0.0025, 0.3741, 0.4436], ["H", "2a", 0.0659, 0.9593, 0.9546], ["H", "2a", 0.1193, 0.0327, 0.3439], ["H", "2a", 0.1148, 0.6936, 0.7854], ["H", "2a", 0.2046, 0.1901, 0.8644], ["H", "2a", 0.2772, 0.2042, 0.5088], ["H", "2a", 0.2638, 0.7433, 0.511], ["H", "2a", 0.2839, 0.0159, 0.6942], ["H", "2a", 0.3408, 0.4306, 0.2166], ["H", "2a", 0.3478, 0.7553, 0.2773], ["H", "2a", 0.439, 0.9379, 0.162], ["H", "2a", 0.4908, 0.7781, 0.8728], ["O", "2a", 0.1227, 0.603, 0.4585], ["O", "2a", 0.3385, 0.823, 0.5205], ["O", "2a", 0.4641, 0.5426, 0.604]], "relaxed_in": "r²SCAN+rVV10", "before_relaxation": {"source": "a measured one from the Crystallography Open Database", "space_group": "P2_1", "cell": {"a": 6.544, "b": 11.027, "c": 8.099, "beta": 111.4}, "sites": [["C", "2a", 0.0246, 0, 0.0676], ["C", "2a", 0.1662, 0.9961, 0.2339], ["C", "2a", 0.1802, 0.3889, 0.5004], ["C", "2a", 0.1977, 0.5533, 0.9877], ["C", "2a", 0.2436, 0.651, 0.8976], ["C", "2a", 0.2497, 0.5167, 0.5204], ["C", "2a", 0.3265, 0.2995, 0.5389], ["C", "2a", 0.3677, 0.5059, 0.1346], ["C", "2a", 0.3776, 0.1499, 0.9062], ["C", "2a", 0.394, 0.9468, 0.2853], ["C", "2a", 0.4218, 0.0535, 0.8142], ["C", "2a", 0.4303, 0.8252, 0.3809], ["C", "2a", 0.4539, 0.6987, 0.9495], ["H", "2a", 0.0282, 0.3699, 0.4594], ["H", "2a", 0.0691, 0.9663, 0.9781], ["H", "2a", 0.1205, 0.0261, 0.3248], ["H", "2a", 0.1293, 0.6854, 0.7994], ["H", "2a", 0.2334, 0.1822, 0.8708], ["H", "2a", 0.2771, 0.218, 0.5154], ["H", "2a", 0.28, 0.7547, 0.512], ["H", "2a", 0.3072, 0.0198, 0.7154], ["H", "2a", 0.3388, 0.4408, 0.1997], ["H", "2a", 0.3577, 0.7601, 0.293], ["H", "2a", 0.4295, 0.9378, 0.1758], ["H", "2a", 0.4827, 0.7648, 0.8862], ["O", "2a", 0.1243, 0.6007, 0.4584], ["O", "2a", 0.3396, 0.8253, 0.5164], ["O", "2a", 0.4636, 0.5412, 0.6023]]}}, "values": {"formation_energy_eV_per_atom": -0.185, "energy_above_hull_meV_per_atom": 227, "cohesive_energy_eV_per_atom": 5.07, "band_gap_eV": 2.96, "gap_is_direct": false, "least_direct_gap_eV": 3.02, "density_g_per_cm3": 1.38, "volume_Å3_per_atom": 9.26, "magnetic_order": "none", "covalent_groups_of_non_metals_per_formula_unit": {"C13H12O3": 1}, "dimensions_of_bonding": 0, "is_polar": true, "nearest_neighbours_Å": {"H–O": 0.98, "C–H": 1.08, "C–O": 1.23, "C–C": 1.34}, "neighbours": {"C1, C2, C3, C5, C8, C9, C11 and C13": "1 H at 1.08 to 1.09 Å and 2 C at 1.34 to 1.48 Å (C–C–C 120 to 125°)", "C4": "3 C (2 at 1.40 and 1 at 1.46 Å)", "C6": "2 O at 1.23 and 1.33 Å and 1 C at 1.46 Å", "C7": "1 H at 1.08 Å and 2 C at 1.34 and 1.50 Å (C–C–C 121°)", "C10 and C12": "1 H at 1.10 Å, 1 O at 1.42 to 1.47 Å and 2 C at 1.48 to 1.52 Å", "H1, H2, H3, H4, H5, H6, H8, H9, H10, H11 and H12": "1 C at 1.08 to 1.10 Å", "H7": "1 O at 0.98 Å, facing 1 O at 1.75 Å (O–H···O 171°)", "O1": "1 C at 1.23 Å", "O2": "1 H at 0.98 Å and 1 C at 1.42 Å", "O3": "2 C at 1.33 and 1.47 Å (118° apart)"}, "lowest_mixture_of_other_formulas": [{"formula": "C", "share_of_atoms": 0.411}, {"formula": "H2O", "space_group": "R-3", "share_of_atoms": 0.321, "formation_energy_eV_per_atom": -1.067, "structure_is_from": "the Materials Project"}, {"formula": "CH4", "space_group": "I-43m", "share_of_atoms": 0.268, "formation_energy_eV_per_atom": -0.258, "structure_is_from": "the Materials Project"}], "energy_above_that_mixture_meV_per_atom": 227}, "measured": ["Measured at 100 K: a = 6.544 Å, b = 11.027 Å, c = 8.099 Å and β = 111.40° (Jusoh et al., Acta Crystallographica E, 2012; COD 2235584). The relaxed volume is 4.7% smaller. In the measured cell, the relaxed fractional coordinates put every atom but H within 0.06 Å of its measured place, and every H within 0.21 Å. A measured place of H is often rough, above all where it was found with X-rays, which hardly see H and put it too near the atom that it is bonded to."], "notes_on_the_results": {"notes": ["DFT reaches this structure both by itself and after a learned potential has taken the relaxation's first steps. No distortion of lower symmetry was looked for, except any that an order of spins or orbitals brings, so the crystal may be unstable against one.", "The strongest bonds, judged by their lengths, form separate C₁₃H₁₂O₃ groups, and the shortest contact between those is H–O at 1.75 Å. Between atoms other than H it is O–O at 2.73 Å.", "No moments survive from a start with parallel spins.", "The band gap is indirect, from Γ to the zone-boundary point k = (0.5, 0, −0.5). The least direct gap lies at a point near k = (0.03, 0, 0.12). Here k is in the reciprocal axes of the conventional cell."]}, "run_times": {"relaxation_and_ground_state": ["The learned potential PET-MAD, first guess at the structure, which DFT may not use (56 atoms): 75 s on 4 vCPUs (AMD EPYC).", "r²SCAN+rVV10 single point, 2 runs (56 atoms, 20 k-points, spin-polarised): 16 to 19 s each on 16 vCPUs (AMD EPYC).", "r²SCAN+rVV10 relaxation, 5 runs (56 atoms): from 12 s (20 k-points, 2 steps) to 35 s (20 k-points, 13 steps) on 16 vCPUs (AMD EPYC), summing to 2.1 min.", "r²SCAN+rVV10 single point with band energies, 4 runs (56 atoms, 20 k-points): from 12 s (bands at 11 k-points) to 34 s (bands at 73 k-points) on 16 vCPUs (AMD EPYC), summing to 82 s.", "Together these used 70 vCPU-minutes."]}}